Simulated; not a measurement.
{"formula": "Yb(O2)F2", "space_group": "C2/m", "property": "effective masses", "method": {"name": "r²SCAN+rVV10 without spin–orbit coupling or phonons, as the bare bands' conductivity masses, averaged over each edge's carriers at 300 K", "program": "The DFT code and BoltzTraP2 26.3.1"}, "notes": ["A carrier's mass is the harmonic mean over directions.", "The distance to the next band is the least at one k-point, among the states within 0.1 eV of the edge.", "Spin–orbit coupling on its heavy atoms can change the masses markedly.", "The moments are held in their order, which a real crystal may have lost at 300 K. Another order, even of nearly the same energy, can halve or double a heavy mass.", "Values are capped at 50 mₑ. A heavier mass is only rough, and the interpolation's noise can make it far too light.", "The remaining notes are on the crystal's structure and ground state.", "r²SCAN binds trivalent Yb too weakly, by about 0.6 eV for each Yb atom beyond its usual error, and divalent YbCl₂ by 0.4, in our tests against measurement. It also puts Yb's filled 4f levels too high, which narrows the gap of a compound of divalent Yb or closes it.", "Beside the open 4f shell of trivalent Ce, Eu or Yb, the gap in r²SCAN+rVV10 usually opens at the 4f levels, and was 4 to 8 times too narrow in our tests on five oxides.", "r²SCAN+rVV10 can choose the wrong magnetic order, or give one to a crystal that really has none."], "caution": "Some of these results are doubtful; see the notes after them.", "values": {"electron_mass_mₑ": 6.7, "electron_masses_by_direction_mₑ": {"at 16° from the normal to the ab plane": 2.5, "along b": 21, "at 16° from a": "over 50"}, "electron_density_of_states_mass_mₑ": 11, "effective_density_of_conduction_states_at_300_K_per_cm3": 8.7e+20, "distance_to_the_next_conduction_band_of_its_spin_eV": 0.59, "hole_mass_mₑ": 5.2, "hole_masses_by_direction_mₑ": {"at 16° from the normal to the ab plane": 2.3, "along b": 8.9, "at 16° from a": 38}, "hole_density_of_states_mass_mₑ": 6.4, "effective_density_of_valence_states_at_300_K_per_cm3": 4.1e+20, "distance_to_the_next_valence_band_of_its_spin_eV": 0.61}, "structure": {"cell": {"a": 6.53, "b": 3.879, "c": 7.106, "beta": 136.81}, "sites": [["Yb", "2a", 0, 0, 0], ["O", "4i", 0.3828, 0, 0.476], ["F", "4i", 0.2393, 0, 0.8804]], "relaxed_in": "r²SCAN+rVV10", "starting_structure": "a calculated one from the Alexandria database"}, "ground_state": {"method": "r²SCAN+rVV10", "program": "dft", "energy_above_hull_meV_per_atom": 175, "magnetic_order": "antiferromagnetic", "kind_of_order_is_decided_in_this_method": false}, "notes_on_the_results": {"notes": ["Electrons: 2.54 mₑ at 16° from the normal to the ab plane, 21.0 along b and 190 at 16° from a, with a harmonic mean of 6.72. Their density-of-states mass, with all bands and valleys, is 10.6 mₑ. At the edge's own wavevector, the next band of its spin lies 0.95 eV higher. Among the states within 0.1 eV of the edge, that vertical distance falls to about 0.59 eV.", "The gap of these bands, 0.24 eV, is well under HSE06's, 2.37, so their edges may be other states than the real ones, or have other shapes.", "The magnetic cell is twice as large as the crystal's primitive cell. That folds the bands, so the next band can be the same one, brought from another wavevector.", "The remaining notes are on the crystal's structure and ground state.", "The crystal's relaxation moved far from the starting structure.", "The crystal's strongest bonds, judged by their lengths, formed layers before its relaxation, and now form a three-dimensional network.", "The magnetic order is undecided, since the states that were compared may fill their orbitals differently."], "on_the_method": {"known_error": "We have no test on magnets or on bands as narrow as its electrons' and holes', whose masses depend strongly on the functional, and whose real carriers often hop as small polarons."}}, "run_times": {"this_property": ["r²SCAN+rVV10 single point with band energies, 4 runs (10 atoms, 300 k-points, spin-polarised): from 14 s (bands at 124 k-points) to 30 s (bands at 291 k-points) on 16 vCPUs, summing to 85 s.", "BoltzTraP2, band interpolation and Boltzmann transport (10 atoms, 4 bands, 375 irreducible k-points): 5 s on 4 vCPUs (Intel Xeon).", "Together these used 23 vCPU-minutes."]}}